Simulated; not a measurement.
{"formula": "Fr2WF7", "space_group": "C2/c", "property": "effective masses", "method": {"name": "r²SCAN+U without spin–orbit coupling or phonons, as the bare bands' conductivity masses, averaged over each edge's carriers at 300 K", "program": "The DFT code and BoltzTraP2 26.3.1"}, "notes": ["A carrier's mass is the harmonic mean over directions.", "The distance to the next band is the least at one k-point, among the states within 0.1 eV of the edge.", "A density-of-states mass is that of one band with both spins which would hold as many carriers.", "Spin–orbit coupling on its heavy atoms can change the masses markedly.", "The moments are held in their order, which a real crystal may have lost at 300 K. Another order, even of nearly the same energy, can halve or double a heavy mass.", "Values are capped at 50 mₑ. A heavier mass is only rough, and the interpolation's noise can make it far too light.", "These masses can depend strongly on the U, and with the same U two codes differed by a quarter in one of our tests. Real carriers in such a crystal may hop as small polarons, which are left out.", "Coordinates of k are in the reciprocal axes of the conventional cell.", "The remaining notes are on the crystal's structure and ground state.", "Nearly all the compounds of Fr from which the hull is built are copies of like elements' compounds, so a missing competing phase is likelier than usual.", "The gap in r²SCAN+U may be too narrow, but a U on Mo or W can also open a gap in a crystal that is really a metal.", "The magnetic orders were compared without spin–orbit coupling, which is strong on W, and can change which is lowest.", "r²SCAN+U can choose the wrong magnetic order, or give one to a crystal that really has none.", "A U can give moments to a compound with one d electron that really has none, as it does the metal SrVO₃, and VO₂, whose ions really pair."], "caution": "Some of these results are doubtful; see the notes after them.", "structure": {"cell": {"a": 15.424, "b": 6.728, "c": 11.24, "beta": 137.63}, "sites": [["Fr", "8f", 0.1646, 0.2027, 0.2487], ["W", "4e", 0, 0.7232, 0.25], ["F", "4e", 0, 0.4251, 0.25], ["F", "8f", 0.0827, 0.0377, 0.9057], ["F", "8f", 0.085, 0.2853, 0.6817], ["F", "8f", 0.1581, 0.3617, 0.9819]], "relaxed_in": "r²SCAN+U (U = 3 eV on W)", "starting_structure": "a guess, made by putting other elements into another crystal's structure, with its cell estimated from like compounds, by learned potentials and a fit to DFT's volumes"}, "values": {"electron_mass_mₑ": "over 50", "electron_masses_by_direction_mₑ": {"at 9° from the normal to the ab plane": "over 50", "along b": "over 50", "at 9° from a": "over 50"}, "electron_density_of_states_mass_mₑ": 20, "effective_density_of_conduction_states_at_300_K_per_cm3": 2.2e+21, "conduction_bottom_at": "near k = (0, 0.6, 0)", "distance_to_the_next_conduction_band_of_its_spin_eV": 0.0, "distance_to_the_conduction_bottom_of_the_other_spin_eV": 0.54, "hole_mass_mₑ": "over 50", "hole_masses_by_direction_mₑ": {"along b": 44, "along a": "over 50", "normal to the ab plane": "over 50"}, "hole_density_of_states_mass_mₑ": 18, "effective_density_of_valence_states_at_300_K_per_cm3": 2e+21, "valence_top_at": "Γ", "distance_to_the_next_valence_band_of_its_spin_eV": 0.0, "distance_to_the_valence_top_of_the_other_spin_eV": 2.44}, "ground_state": {"method": "r²SCAN+U", "program": "dft", "energy_above_hull_meV_per_atom": 0, "magnetic_order": "ferromagnetic", "kind_of_order_is_decided_in_this_method": false}, "notes_on_the_results": {"notes": ["Electrons, whose edge lies at a point near k = (0, 0.6, 0): 100 mₑ at 9° from the normal to the ab plane, 120 along b and 220 at 9° from a, with a harmonic mean of 130. Their density-of-states mass, that of one band with both spins which would hold as many carriers as all their valleys do, is 19.7 mₑ. At the edge's own wavevector, the next band of its spin lies 0.03 eV higher. Among the states within 0.1 eV of the edge, that vertical distance falls to zero. The other spin's edge lies about 0.54 eV higher.", "Holes, whose edge lies at Γ: 44.1 mₑ along b, 120 along a and 320 normal to the ab plane, with a harmonic mean of 88. Their density-of-states mass, that of one band with both spins which would hold as many carriers as all their valleys do, is 18.4 mₑ. At the edge's own wavevector, the next band of its spin lies 0.03 eV lower. Among the states within 0.1 eV of the edge, that vertical distance falls to zero. The other spin's edge lies about 2.44 eV lower.", "HSE06 puts the conduction bottom at zone-boundary point k = (0.5, 0.5, −0.5), so the electrons' masses may differ from these.", "The remaining notes are on the crystal's structure and ground state.", "The magnetic order is undecided, since the lowest states are too close to rank with confidence."], "on_the_method": {"known_error": "We have no test on magnets or on bands as narrow as its electrons' and holes', whose masses depend strongly on the functional and the U, and whose real carriers often hop as small polarons."}}, "run_times": {"this_property": ["r²SCAN+U single point with band energies, 5 runs (20 atoms, 96 k-points, spin-polarised): from 67 s (bands at 1 k-point) to 3.4 min (bands at 320 k-points) on 16 vCPUs, summing to 9.6 min.", "BoltzTraP2, band interpolation and Boltzmann transport (20 atoms, 4 bands, 46 irreducible k-points): 3 s on 4 vCPUs (Intel Xeon).", "Together these used 2.6 vCPU-hours."]}}